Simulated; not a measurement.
{"formula": "Al2SbP", "space_group": "P-4m2", "property": "Seebeck coefficient against doping and temperature", "of": {"carriers": "electrons"}, "method": {"name": "Boltzmann equation at a constant relaxation time, on HSE06's bands with spin–orbit coupling, as our own script fitted them to its levels and r²SCAN's", "program": "The DFT code and BoltzTraP2 26.3.1", "known_error": "In our tests on 16 doped crystals with gaps under 1 eV in r²SCAN, it missed 66 measured coefficients by 20 μV/K in the median, and nine in ten by under 70."}, "notes": ["BoltzTraP2 interpolated the bands from 299 k-points that symmetry leaves distinct, and misses further points near the edges by about 1 meV.", "Each mass is that of one parabolic band with as many electrons and the same conductivity or Seebeck coefficient.", "The values without an axis are for grains of all orientations side by side.", "While one sign of carrier conducts, the coefficient depends on how the relaxation time changes with energy, and not on its length. The second set of values has scattering in proportion to the density of states, which in doped crystals missed measurements by more, nearly always falling short, and sometimes had the wrong sign.", "Doping only moves the Fermi level in the static crystal's bands, which is crude at 10²¹ per cm³. Phonon drag and polarons are left out, and whether the crystal can be so doped or so heated isn't calculated.", "The remaining notes are on the crystal's structure and ground state.", "Without spin–orbit coupling, a narrow gap in r²SCAN+rVV10 of a compound of Sb, Te, Hg or Tl can be too wide as well as too narrow.", "With spin–orbit coupling a gap in r²SCAN+rVV10 is usually too narrow, so it needn't be nearer the real one than the gap without."], "caution": "Some of these results are doubtful; see the notes after them.", "structure": {"cell": {"a": 4.101, "c": 5.823}, "sites": [["Al", "2g", 0, 0.5, 0.2778], ["Sb", "1a", 0, 0, 0], ["P", "1c", 0.5, 0.5, 0.5]], "relaxed_in": "r²SCAN+rVV10", "starting_structure": "a calculated one from the Alexandria database"}, "values": {"net_doping_per_cm3": [1e+18, 1e+19, 1e+20, 1e+21], "seebeck_coefficient_microvolt_per_K": {"300 K": [-383, -195, -63, null], "600 K": [-478, -284, -118, null], "900 K": [-535, -342, -164, null]}, "seebeck_coefficient_with_scattering_by_density_of_states_microvolt_per_K": {"300 K": [-325, -146, -32, null], "600 K": [-418, -226, -69, null], "900 K": [-470, -277, -103, null]}, "seebeck_coefficient_by_axis_microvolt_per_K": {"a": {"300 K": [-386, -198, -64, null], "600 K": [-481, -287, -121, null], "900 K": [-538, -346, -168, null]}, "c": {"300 K": [-378, -191, -60, null], "600 K": [-473, -279, -114, null], "900 K": [-530, -336, -158, null]}}, "conductivity_over_relaxation_time_1e18_per_ohm_m_s": {"300 K": [0.1, 1.0, 8.8, null], "600 K": [0.094, 0.93, 8.5, null], "900 K": [0.088, 0.87, 8.1, null]}, "conductivity_over_relaxation_time_by_axis_1e18_per_ohm_m_s": {"a": {"300 K": [0.092, 0.91, 8.3, null], "600 K": [0.087, 0.86, 8.0, null], "900 K": [0.082, 0.81, 7.7, null]}, "c": {"300 K": [0.12, 1.2, 9.9, null], "600 K": [0.11, 1.1, 9.4, null], "900 K": [0.098, 0.97, 8.8, null]}}, "undoped_seebeck_coefficient_microvolt_per_K": {"600 K": -192, "900 K": -129}, "undoped_seebeck_coefficient_with_scattering_by_density_of_states_microvolt_per_K": {"600 K": -162, "900 K": -251}, "undoped_seebeck_coefficient_by_axis_microvolt_per_K": {"a": {"600 K": -69, "900 K": -37}, "c": {"600 K": -455, "900 K": -331}}, "undoped_conductivity_over_relaxation_time_1e18_per_ohm_m_s": {"600 K": 0.00012, "900 K": 0.0077}, "undoped_conductivity_over_relaxation_time_by_axis_1e18_per_ohm_m_s": {"a": {"600 K": 0.00013, "900 K": 0.0079}, "c": {"600 K": 0.00012, "900 K": 0.0072}}, "undoped_carriers_of_each_sign_per_cm3": {"600 K": 770000000000000.0, "900 K": 5.3e+16}, "fermi_level_above_the_conduction_band_bottom_eV": {"300 K": [-0.05, 0.02, 0.17, null], "600 K": [-0.16, -0.03, 0.15, null], "900 K": [-0.29, -0.1, 0.12, null]}, "conductivity_mass_in_electron_masses": {"300 K": [0.28, 0.28, 0.32, null], "600 K": [0.3, 0.3, 0.33, null], "900 K": [0.32, 0.33, 0.35, null]}, "seebeck_mass_in_electron_masses": {"300 K": [0.42, 0.43, 0.46, null], "600 K": [0.44, 0.45, 0.48, null], "900 K": [0.47, 0.47, 0.5, null]}, "highest_power_factor_over_relaxation_time_1e10_W_per_m_K2_s": {"300 K": 4.2, "600 K": 12, "900 K": 26}, "doping_at_that_power_factor_per_cm3": {"300 K": 3e+19, "600 K": 8e+19, "900 K": 8e+20}, "seebeck_coefficient_at_that_power_factor_microvolt_per_K": {"300 K": -131, "600 K": -129, "900 K": -74}, "with_a_coefficient_of_at_least_100_microvolt_per_K": {"highest_power_factor_over_relaxation_time_1e10_W_per_m_K2_s": {"900 K": 24}, "doping_at_that_power_factor_per_cm3": {"900 K": 3e+20}, "seebeck_coefficient_at_that_power_factor_microvolt_per_K": {"900 K": -100}}, "gap_of_these_bands_eV": 1.05}, "ground_state": {"method": "r²SCAN+rVV10", "program": "dft", "energy_above_hull_meV_per_atom": 75, "magnetic_order": "none"}, "notes_on_the_results": {"notes": ["The bands are r²SCAN's, corrected by a fit to HSE06's own levels at 63 k-points. Near the edges the fit misses a point that is left out of it by about 1 meV, on average.", "The bands have a gap of 1.05 eV, against a gap of 0.78 eV in r²SCAN with spin–orbit coupling.", "Within 0.3 eV of their bottom, the conduction bands have minima at M (one valley) and at Γ (one valley, 0.01 eV higher). Valleys with a barrier of under 15 meV between them count as one.", "The undoped values hang on the gap, and the coefficient above all on the assumption that electrons and holes have the same relaxation time. At 600 and 900 K they hold only for a perfect crystal, since a real one's defects can outnumber so few carriers. At 300 K the gap is too wide for the sums to give them.", "A null Seebeck coefficient at one doping is where the Fermi level would lie over 0.5 eV beyond the gap, which wasn't calculated.", "The highest power factor is sought among the dopings of 10¹⁷ to 10²¹ per cm³ that give the coefficient the carriers' own sign, and leave the Fermi level within 0.5 eV of the gap. At 900 K it is still rising at one of those limits. At 900 K its coefficient is under 100 μV/K in size, so the carriers' own conduction of heat would leave a poor thermoelectric."]}, "run_times": {"this_property": ["r²SCAN single point, 2 runs (4 atoms): 5 s (96 k-points) and 7 s (392 k-points) on 4 vCPUs (AMD EPYC).", "r²SCAN single point with band energies, 2 runs (4 atoms, 216 k-points): 7 s (bands at 12 k-points) and 11 s (bands at 138 k-points) on 4 vCPUs (AMD EPYC).", "r²SCAN+SOC single point with band energies, 3 runs (4 atoms, 245 k-points): from 7 s (bands at 9 k-points) to 14 s (bands at 50 k-points) on 4 vCPUs (AMD EPYC), summing to 31 s.", "r²SCAN+SOC single point with band energies, 2 runs (4 atoms, 245 k-points): 8 s (bands at 135 k-points) and 8 s (bands at 145 k-points) on 16 vCPUs.", "Gaussian-process model of a hybrid's correction to the bands, 3 runs: 1 to 2 s each on 4 vCPUs (Intel Xeon), summing to 4 s.", "HSE06+SOC single point with band energies, 2 runs (4 atoms, 64 k-points, light settings): 29 s (bands at 20 k-points) and 33 s (bands at 28 k-points) on 16 vCPUs (AMD EPYC).", "BoltzTraP2, band interpolation and Boltzmann transport (4 atoms, 14 bands, 299 irreducible k-points): 19 s on 4 vCPUs (Intel Xeon).", "BoltzTraP2, band interpolation and search for valleys (4 atoms, 14 bands, 299 irreducible k-points): 17 s on 4 vCPUs (Intel Xeon).", "Together these used 28 vCPU-minutes."]}}